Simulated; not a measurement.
{"property": "core-level binding energies and their shifts (XPS)", "surface": "bare Si₀.₅Ge₀.₅(100), with buckled dimers (p(2×2))", "species": "SiMe3Cl (chlorotrimethylsilane), adsorbed whole. Its Cl is bonded to 1 Si of the surface.", "structure_from": "r²SCAN+rVV10 in our DFT code relaxed it, after a search with a learned potential. It's the lowest structure found in which the adsorbate stays whole, but the search also met a lower product of a reaction. In that functional it lies at -0.68 eV from the clean slab and the free adsorbate.", "series": ["Core levels after adsorption of trimethylsilyl compounds, Me3SiX, on bare Si₀.₅Ge₀.₅(100), with buckled dimers (p(2×2)), changing the group X", "Core levels after adsorption of the methylchlorosilanes on bare Si₀.₅Ge₀.₅(100), with buckled dimers (p(2×2)), changing the number of Cl", "Core levels after adsorption of SiMe3Cl on the bare (100) faces of group IV, changing the crystal", "Core levels after adsorption of SiMe3Cl on Si₀.₅Ge₀.₅(100), changing how the surface is ended"], "slab": "The slab was cut from the bulk crystal, with 7 atomic layers and an H-capped back. The lowest 2 layers and their H are held. Here its cell has 29 Si, 28 Ge, 25 H, 3 C and Cl in all, on 1.22 nm², which makes 0.82 of the added species per nm². The alloy is one random arrangement, with each layer half Ge and every dimer Si–Ge, whereas Ge gathers at a real face.", "definition": "A binding energy is the energy that takes one electron out of that atom's core shell, with the other electrons relaxed and the nuclei held, as in the main line of an X-ray photoelectron spectrum (XPS). It counts from the clean face's vacuum level, with the substrate's own lines held where they are on the clean face, as spectra are aligned in practice. A measured spectrum counts from the sample's Fermi level, and so lies several eV lower, so it's the distances between the lines here, the substrate's included, that compare with one. A shift is this line less the other, so that a positive one is a higher binding energy. Its initial-state part is the change in the depth of the shell's Kohn–Sham level without a hole, and its final-state part is the rest, which is negative where the hole is better screened. Satellites, multiplets and vibrations are left out.", "method": "Plane-wave PAW DFT in VASP 6.6.1, in r²SCAN, HSE06 and PBEsol, all on that one structure, with a cutoff of 450 eV, real-space projectors, Gaussian smearing of 0.05 eV, a shifted 2×2 mesh, and the Coulomb kernel cut off across the vacuum. The PAW files are Si_GW, Ge_d, H, C and Cl_GW. Each energy is the difference of two self-consistent total energies, with and without the hole (ΔSCF). The hole is spherical and has no spin, and the rest of the core is frozen. The runs have no spin. The electron leaves the slab. Our own classical correction turns the thin slab, with a hole in every cell, into a thick solid with one hole. It treats the hole as a charge in a layered dielectric (after Komsa and Pasquarello, Phys. Rev. Lett. 110, 095505, 2013), whose permittivity is the slab's own answer to a field in r²SCAN. With a hole the bands' fillings are held, with few or no empty bands, so VASP's warnings of too few bands and of their order are expected. The energy is minimised until a step gains under 3 meV, or for at most 16 steps (twice, if those still gain over 30), in PBEsol from the ground state's orbitals, and then in each other functional from the last one's. That aims at the state which grows out of the ground state, though where the hole pulls an empty level down, electrons can drift into it. Ge's 3d shell is in the valence, so a hole in its 3p shell stands in for one in 3d. HSE06 took one point of that mesh, plus r²SCAN's change from there to the whole mesh. Charges are Bader's, from critic2, and count the hole's own. They're only a rough guide to a shift, since a hole makes its atom's basin swell, and the border between two atoms of one element moves easily. So a species' gain of Bader electrons overstates what the hole draws from the slab, most of all where its atom is bonded to the surface. A bond here is a distance within about 0.4 Å of the sum of two covalent radii.", "scale": "The calculation gives only differences, so each functional is made to match one measured line of each element, which no shift depends on: Si 2p3/2 at 107.1 eV in SiH4 gas (our estimate from the 107.3 eV that Ozaki et al., 2016 give for Si 2p, which we take for the doublet's centre); Cl 2p3/2 at 207.39 eV in HCl gas (as given by Beach, 1985); C 1s at 290.84 eV in CH4 gas (as given by Wang and Chong, 2025); Ge 3d5/2 at 36.85 eV in GeH4 gas (our estimate from the unresolved doublet's 36.9 eV in Perry and Jolly, 1973, on a later calibration).", "known_errors": "Our lab check was on bare and ended faces of Si, Ge, diamond and SiC, small organic molecules on Si and Ge, and bare III–V faces. r²SCAN missed 31 measured shifts between two lines of one element in one sample by 0.12 eV on average, or 25% of their mean size (HSE06 by 0.12 eV and PBEsol by 0.14 eV), and by 0.6 at most, and had the right sign in 24 of the 25 of 0.2 eV or more. It missed 6 distances between lines of unlike elements by 0.17 eV on average, or 0.06% (HSE06 by 0.16 eV and PBEsol by 0.24 eV), and by 0.3 at most. In a change of those from one species or surface to another it missed by 0.23 eV, or 25% of the changes' mean size. That met our own marks. It had no case like this one, with such a species on this sort of substrate, so these values' errors may be larger. On the molecules by which we chose the PAW files, r²SCAN's shifts differed on average from those of all-electron PySCF, whose whole core relaxes, by 0.18 eV for Si (7%; 6 molecules; 0.11 eV in the final-state part alone), 0.09 eV for Cl (3%; 7 molecules; 0.03 eV in the final-state part alone), 0.05 eV for C (1%; 10 molecules; 0.03 eV in the final-state part alone) and 0.04 eV for Ge (1%; 5 molecules; 0.10 eV in the final-state part alone). In tests on a few insulators and semiconductors, a line moved by 0.03 eV on average and 0.16 at most with the holes twice as far apart, at the same coverage (21 holes, in PBEsol); by 0.03 eV on average and 0.10 at most with a thicker slab (9 holes, in PBEsol); by 0.01 eV on average and 0.08 at most with a finer k-mesh (15 holes, in PBEsol); by 0.03 eV on average and 0.13 at most with a cutoff of 600 eV and exact projectors (9 holes, in r²SCAN). Between our thin slabs of one compound, the distance of the substrate's own lines from each other varies by up to about 0.4 eV (0.7 in SrTiO₃). No shift of a surface species from a free molecule was checked against measurements, and such a one also has the error of the face's vacuum level. The lines are for this coverage, and include the field of the species in the other cells. In three PBEsol tests outside metals, a quarter of the coverage moved a line by 0.14 to 0.37 eV, or 14 to 27% of the species' change to the vacuum level. A line also depends on its structure: bonds 0.02 Å shorter moved one molecule's Hf 4f by 0.22 eV.", "substrate": {"about": "Its own lines are of a hole on one atom near the clean slab's middle, which is only 4 Å under its outermost atoms, moved by their initial-state shifts to the mean of that element's atoms there.", "binding_energy_eV": {"Si 2p3/2": {"r²SCAN": 104.21, "HSE06": 104.23, "PBEsol": 104.29}, "Ge 3d5/2": {"r²SCAN": 33.92, "HSE06": 33.94, "PBEsol": 33.93}}, "standard_deviation_of_those_atoms'_levels_in_r²SCAN_eV": {"Si": 0.13, "Ge": 0.08}, "electronic_permittivity_in_the_slab's_middle_in_r²SCAN": 13.8, "change_of_the_vacuum_level_from_the_clean_face's_in_r²SCAN_eV": -1.07}, "lines": [{"line": "Si 2p3/2", "atom": "Si1", "which_is": "Si in SiMe3Cl, bonded to 3 C and Cl", "atoms_like_it_with_itself": 1, "bond_lengths_ang": {"C": [1.85, 1.85, 1.85], "Cl": [2.16]}, "height_over_the_clean_face's_outermost_heavy_atom_ang": 2.8, "binding_energy_eV": {"r²SCAN": 106.78, "HSE06": 106.81, "PBEsol": 106.63}, "shifts": [{"from": "the substrate's own line", "eV": {"r²SCAN": 2.57, "HSE06": 2.59, "PBEsol": 2.34}, "initial-state_part_in_r²SCAN_eV": 0.92, "final-state_part_in_r²SCAN_eV": 1.65}, {"from": "free SiMe3Cl's Si bonded to 3 C and Cl", "eV": {"r²SCAN": -0.13, "HSE06": -0.14, "PBEsol": -0.26}, "initial-state_part_in_r²SCAN_eV": 1.42, "final-state_part_in_r²SCAN_eV": -1.55}], "in_r²SCAN": {"bader_charge_without_and_with_the_hole_e": [2.79, 1.81], "species'_gain_of_bader_electrons_with_the_hole": 0.19, "correction_for_the_hole's_images_already_included_eV": 2.99}}, {"line": "Cl 2p3/2", "atom": "Cl2", "which_is": "Cl in SiMe3Cl, bonded to Si, and to Si of the surface", "atoms_like_it_with_itself": 1, "bond_lengths_ang": {"Si": [2.16], "surface Si": [2.48]}, "height_over_the_clean_face's_outermost_heavy_atom_ang": 1.4, "binding_energy_eV": {"r²SCAN": 205.22, "HSE06": 205.18, "PBEsol": 205.09}, "shifts": [{"from": "free SiMe3Cl's Cl bonded to Si", "eV": {"r²SCAN": -0.1, "HSE06": -0.12, "PBEsol": -0.23}, "initial-state_part_in_r²SCAN_eV": 2.21, "final-state_part_in_r²SCAN_eV": -2.31}], "in_r²SCAN": {"bader_charge_without_and_with_the_hole_e": [-0.76, -0.08], "species'_gain_of_bader_electrons_with_the_hole": 0.19, "correction_for_the_hole's_images_already_included_eV": 2.72}}, {"line": "C 1s", "atom": "C3", "which_is": "C in SiMe3Cl, bonded to 3 H and Si", "atoms_like_it_with_itself": 3, "bond_lengths_ang": {"H": [1.09, 1.09, 1.09], "Si": [1.85]}, "height_over_the_clean_face's_outermost_heavy_atom_ang": 3.0, "binding_energy_eV": {"r²SCAN": 289.72, "HSE06": 289.71, "PBEsol": 289.67}, "shifts": [{"from": "free SiMe3Cl's C bonded to 3 H and Si", "eV": {"r²SCAN": -0.43, "HSE06": -0.46, "PBEsol": -0.52}, "initial-state_part_in_r²SCAN_eV": 1.11, "final-state_part_in_r²SCAN_eV": -1.54}], "in_r²SCAN": {"bader_charge_without_and_with_the_hole_e": [-0.8, -1.44], "species'_gain_of_bader_electrons_with_the_hole": 0.13, "range_of_the_like_atoms'_initial-state_shifts_from_this_one_eV": [-0.08, 0.14], "correction_for_the_hole's_images_already_included_eV": 3.03}}, {"line": "Si 2p3/2", "atom": "Si4", "which_is": "surface Si bonded to Si and 2 Ge, and to Cl of the species", "atoms_like_it_with_itself": 1, "bond_lengths_ang": {"Si": [2.36], "Ge": [2.4, 2.51], "species Cl": [2.48]}, "height_over_the_clean_face's_outermost_heavy_atom_ang": -0.7, "binding_energy_eV": {"r²SCAN": 104.9, "HSE06": 105.03, "PBEsol": 104.91}, "shifts": [{"from": "the substrate's own line", "eV": {"r²SCAN": 0.69, "HSE06": 0.81, "PBEsol": 0.62}, "initial-state_part_in_r²SCAN_eV": 0.72, "final-state_part_in_r²SCAN_eV": -0.03}], "in_r²SCAN": {"bader_charge_without_and_with_the_hole_e": [0.2, -0.47], "correction_for_the_hole's_images_already_included_eV": 2.34}}], "agreement_of_the_functionals": {"shifts_whose_sign_they_agree_on": 4, "shifts_whose_sign_they_disagree_on": 0, "other_shifts_within_0.1_eV_of_zero_in_one_or_more": 1, "their_mean_span": "0.16 eV, or 20% of the shifts' mean size"}, "clean_face's_top_atoms'_binding_energies_in_r²SCAN_eV": ["Si bonded to 3 Ge, 0.9 Å deep: 104.36", "Si bonded to Si and 2 Ge, 0.9 Å deep: 104.31", "Si bonded to 2 Si and Ge, 0.9 Å deep: 104.28", "Si bonded to Si and 3 Ge, 1.6 Å deep: 104.17"], "structure": {"about": "In Å, with z along the outward normal. The atoms with lines are numbered, and the rest of the species and the slab's nearest atoms follow.", "cell_ang": [[11.067, 0.0, 0.0], [0.0, 11.067, 0.0], [0.0, 0.0, 25.0]], "atoms": ["Si1 0.00 0.00 0.00", "Cl2 1.33 0.98 -1.39", "C3 0.70 -1.70 0.22", "Si4 1.90 -0.27 -3.46", "C 0.17 1.06 1.51", "H -0.47 0.67 2.31", "H 1.20 1.07 1.88", "H -0.13 2.09 1.30", "H 0.07 -2.28 0.90", "H 0.75 -2.24 -0.72", "H 1.71 -1.65 0.65", "C -1.69 0.11 -0.74", "H -1.74 -0.38 -1.71", "H -2.41 -0.39 -0.09", "H -1.99 1.15 -0.86", "Si 2.80 1.64 -4.49", "Ge -0.13 -1.25 -4.31", "Ge 3.66 -1.90 -2.72", "Ge -1.11 -3.06 -2.85", "Ge -1.85 3.65 -2.84", "Si 4.03 0.29 -5.97", "Ge 1.27 -2.47 -5.91", "Ge -2.79 1.84 -4.30"]}, "run_times": ["the ground state of a slab in VASP, in PBEsol and then r²SCAN, with its answer to a field (86 atoms): 1,169 s on 16 vCPUs (AMD EPYC).", "the ground state of a slab in VASP, in PBEsol and then r²SCAN and then HSE06 (86 atoms): 1,694 s on 16 vCPUs (AMD EPYC).", "a core hole of a slab in VASP, in PBEsol and then r²SCAN, 4 runs (86 atoms): 412 to 588 s each on 16 vCPUs (AMD EPYC).", "a core hole of a slab in VASP, in PBEsol and then r²SCAN and then HSE06, 4 runs (86 atoms): 716 to 1,302 s each on 16 vCPUs (AMD EPYC, Intel Xeon)."]}